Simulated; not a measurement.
{"property": "how strain changes a point defect's energies", "host": "fcc Ir", "formula": "Ir", "defect": "Ge on a site of Ir", "symbol": "Ge_Ir", "method": "Plane-wave PAW DFT, in a supercell of 108 sites with 6×6×6 k-points, Methfessel–Paxton smearing of 0.2 eV and the defect's own symmetry, at 0 K and without vibrations, dispersion or spin–orbit coupling. It started on that site and was rattled and relaxed, and no other site was searched. PBEsol relaxed the atoms to 0.005 eV/Å without strain, and to 0.01 at each strain of the series. r²SCAN and RPBE each moved the atoms again, without strain. Each method has its own lattice and elastic constants, and its cutoff's middle is 390 eV in PBEsol, 570 eV in r²SCAN and 390 eV in RPBE. Each relaxed cell was searched for lower electronic states of that symmetry. A strained one starts from the unstrained structure and magnetic order, so another form may come lower under strain. Dipoles come from the stress less the perfect supercell's, averaged over the defect's own symmetry.", "known_error": "On about 4×4×4 k-points the main method (PBEsol, or RPBE in Fe, Co and Ni) missed 63 measured volumes of solutes and vacancies in elemental metals by just over 25% of their mean size on average, with every clear sign right, which narrowly fails a mark that was set beforehand. It was worst in iron and for both vacancies that were checked, whose contractions came out about twice the measured ones. No compound was checked. The series' departures from straight lines depend on the k-mesh, and are unsure.", "definitions": "Strain and stress are positive in tension. The conventional cell's a lies along x and its b in the plane of x and y, and tensors are listed as xx, yy, zz, yz, xz and xy. The elastic dipole is minus the formation energy's slope in the strain, with the atoms' chemical potentials fixed. The relaxation volume is that energy's slope in the pressure, where 1 Å³ is 6.24 meV/GPa. It's the crystal's change of volume at a fixed number of sites. An atom's listed neighbours are only its nearest, and may leave out bonds that are over about a tenth longer. Under biaxial strain the crystal is a film on the named plane with a free face, and under uniaxial stress a bar along the named direction with free sides, both by linear elasticity.", "notes": [], "host_crystal": {"space_group": "Fm-3m", "a_b_c_Å": {"PBEsol": [3.83, 3.83, 3.83], "r²SCAN": [3.845, 3.845, 3.845], "RPBE": [3.886, 3.886, 3.886]}, "volume_per_atom_Å3": {"PBEsol": 14.05, "r²SCAN": 14.21, "RPBE": 14.67}, "bulk_modulus_GPa": {"PBEsol": 387, "r²SCAN": 378, "RPBE": 332}, "elastic_constants_in_PBEsol_GPa": {"C11": 649, "C12": 257, "C44": 286}}, "structure_in_PBEsol": {"point_group_within_0.04_Å": "m-3m", "in_words": "One Ge has 12 Ir at 2.71 Å, and lies on a site of Ir, which in the perfect crystal has 12 neighbours at a mean 2.71 Å.", "nearest_atoms_Å": ["Ge 0.00 0.00 0.00", "Ir 1.92 1.92 0.00", "Ir 1.92 0.00 1.92", "Ir 1.92 0.00 -1.92", "Ir -1.92 1.92 0.00", "Ir -1.92 -1.92 0.00", "Ir 0.00 -1.92 -1.92", "Ir -1.92 0.00 1.92", "Ir 0.00 1.92 1.92", "Ir 0.00 -1.92 1.92", "Ir 1.92 -1.92 0.00", "Ir -1.92 0.00 -1.92", "Ir 0.00 1.92 -1.92"]}, "Bader_charges_and_volumes_in_PBEsol": "Ge +0.73 e and 10.9 Å³", "elastic_dipole_eV": {"PBEsol": [0.8, 0.8, 0.8, 0.0, 0.0, 0.0], "r²SCAN": [0.6, 0.6, 0.6, 0.0, 0.0, 0.0], "RPBE": [1.1, 1.1, 1.1, 0.0, 0.0, 0.0]}, "relaxation_volume_Å3": {"PBEsol": 0.3, "r²SCAN": 0.2, "RPBE": 0.5}, "slopes_of_the_formation_energy": {"meV_per_%_of_biaxial_strain": {"(1 1 1)": {"PBEsol": -12, "r²SCAN": -8, "RPBE": -17}}, "meV_per_%_of_strain_under_uniaxial_stress": {"[1 0 0]": {"PBEsol": -4, "r²SCAN": -2, "RPBE": -5}}}, "agreement_of_the_methods": "Each of the defect's volumes and slopes has 3 methods. Of the 1 that aren't close to zero, they agree on every sign, and their range is a median 49% of the largest size.", "series_in_PBEsol": {"hydrostatic_pressure": {"volume_change_%": [-1.5, 0.0, 1.5], "pressure_GPa": [6.04, 0.0, -5.57], "defect": {"change_in_formation_energy_meV": [9, 0, -15], "mean_distance_from_Ge_to_its_12_nearest_Ir_Å": [2.697, 2.713, 2.729]}}, "biaxial_strain_on_(1 1 1)": {"strain_%": [-2.0, -1.0, 0.0, 1.0, 2.0], "stress_GPa": [-19.63, -9.21, 0.0, 8.11, 15.22], "volume_change_per_unit_strain": 1.49, "defect": {"change_in_formation_energy_meV": [-33, -2, 0, -26, -83], "mean_distance_from_Ge_to_its_12_nearest_Ir_Å": [2.683, 2.698, 2.713, 2.729, 2.747]}}, "uniaxial_stress_along_[1 0 0]": {"strain_%": [-1.0, 0.0, 1.0], "stress_GPa": [-5.1, 0.0, 4.96], "volume_change_per_unit_strain": 0.43, "defect": {"change_in_formation_energy_meV": [-4, 0, -11], "mean_distance_from_Ge_to_its_12_nearest_Ir_Å": [2.708, 2.713, 2.717]}}}, "run_times": ["PBEsol relaxation, in the DFT code (108 atoms): 69 s on 32 vCPUs (AMD EPYC).", "PBEsol relaxation and search for lower states of the perfect supercell, in the DFT code (108 atoms): 84 s on 32 vCPUs (AMD EPYC).", "PBEsol relaxation and search for lower states, in the DFT code (108 atoms): 374 s on 32 vCPUs (AMD EPYC).", "PBEsol relaxations and searches for lower states under strain of the perfect supercell, in the DFT code, 3 runs (108 atoms): 140 to 717 s each on 32 vCPUs (AMD EPYC).", "PBEsol relaxations and searches for lower states under strain, in the DFT code, 3 runs (108 atoms): 700 to 1,441 s each on 32 vCPUs (AMD EPYC).", "r²SCAN relaxation and search for lower states of the perfect supercell, in the DFT code (108 atoms): 157 s on 32 vCPUs (AMD EPYC).", "r²SCAN relaxation and search for lower states, in the DFT code (108 atoms): 1,066 s on 32 vCPUs (AMD EPYC).", "RPBE relaxation and search for lower states of the perfect supercell, in the DFT code (108 atoms): 80 s on 32 vCPUs (AMD EPYC).", "RPBE relaxation and search for lower states, in the DFT code (108 atoms): 357 s on 32 vCPUs (AMD EPYC)."]}